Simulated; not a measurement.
{"formula": "YAlO3", "space_group": "P6_3/mmc", "property": "relaxed structure and ground state", "method": {"name": "optB86b-vdW", "program": "VASP 6.6.1", "in_general": "The crystal is relaxed with density functional theory in VASP, a plane-wave PAW code, using optB86b-vdW, a nonlocal van der Waals functional, with spin. DFT starts from a learned potential's guess (PET-MAD or PET-OMat) where that lies near the starting structure, and from the starting structure too where the guess goes far. A few collinear magnetic orders are tried wherever a moment survives, and the relaxation keeps the starting symmetry unless such an order lowers it. All this is at 0 K, for perfectly ordered crystals, without zero-point energy, spin–orbit coupling or a Hubbard U. VASP gives the energies, forces and stresses, and our own optimiser moves the atoms and the cell, with the stress corrected for the finite cutoff.", "caveats": ["This hexagonal YAlO₃ follows an early report. A later study finds that compound to hold carbonate."]}, "values": {"volume_Å3_per_atom": 11.83, "density_g_per_cm3": 4.6, "formation_energy_eV_per_atom": -3.451, "band_gap_eV": 3.69, "least_direct_gap_eV": 4.01, "magnetic_order": "none"}, "structure": {"cell": {"a": 3.457, "c": 11.435}, "sites": [["Y", "2a", 0, 0, 0], ["Al", "2c", "1/3", "2/3", 0.25], ["O", "2b", 0, 0, 0.25], ["O", "4f", "1/3", "2/3", 0.0912]], "relaxed_in": "optB86b-vdW", "starting_structure": "a calculated one from the Materials Project", "before_relaxation": {"space_group": "P6_3/mmc", "cell": {"a": 3.489, "c": 11.484}, "sites": [["Y", "2a", 0, 0, 0], ["Al", "2c", "1/3", "2/3", 0.25], ["O", "2b", 0, 0, 0.25], ["O", "4f", "1/3", "2/3", 0.0917]]}}, "notes_on_the_results": {"notes": ["Relaxed YAlO₃: space group P6_3/mmc, 10 atoms in the primitive cell, 11.83 Å³ per atom, 4.60 g/cm³", "Neighbours: Y has 8 O (6 at 2.25 and 2 at 2.86 Å). Al has 5 O (2 at 1.82 and 3 at 2.00 Å) [AlO₅ trigonal bipyramid]. O1 has 3 Al at 2.00 Å and 2 Y at 2.86 Å. O2 has 1 Al at 1.82 Å and 3 Y at 2.25 Å. The shortest Y–Y distance is 3.46 Å, Al–Al 3.46 Å and Y–Al 3.49 Å.", "Formation energy: −3.451 eV per atom, from hcp Y (space group P6_3/mmc), fcc Al (space group Fm-3m) and O₂ molecules.", "Magnetism: no moments survive from a start with parallel spins.", "Band gap (optB86b-vdW): 3.69 eV, indirect, from K to Γ. The least direct gap is 4.01 eV, at Γ."]}, "run_times": {"this_calculation": ["The learned potential PET-MAD, first guess at the structure, which DFT may not use (10 atoms): 9 s on 4 vCPUs (Intel Xeon).", "VASP, optB86b-vdW single point, 2 runs (10 atoms): 36 s (54 k-points, spin-polarised, light settings) and 83 s (243 k-points) on 16 vCPUs (AMD EPYC).", "The learned potential PET-OMat, finite-difference Hessian to precondition DFT's relaxation (10 atoms): 8 s on 4 vCPUs (Intel Xeon).", "VASP, optB86b-vdW relaxation (10 atoms, 54 k-points, 3 steps): 1.9 min on 16 vCPUs (Intel Xeon).", "VASP, optB86b-vdW single point with band energies (10 atoms, 98 k-points, bands at 64 k-points): 92 s on 16 vCPUs (Intel Xeon).", "Together these used 88 vCPU-minutes."]}}